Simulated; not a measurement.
{"formula": "HgMnBr3", "space_group": "C2/m", "property": "band gap", "method": {"name": "HSE06, without phonons or spin–orbit coupling, but for the values that name the coupling", "program": "dft", "known_error": "We have no test on such magnets, and in our tests on 44 magnetic insulators of 3d metals HSE06 missed the measured gap by 0.7 eV on average."}, "notes": ["Whether the gap is direct is judged in the zone of the magnetic cell, which is twice as large as the crystal's primitive cell and folds its bands.", "Excitations within a partly filled d shell can absorb light far below this gap.", "That is with the moments along c, and is only an estimate, since a magnet's band edges may be other states in the two methods.", "The remaining notes are on the crystal's structure and ground state.", "r²SCAN+U+rVV10 can choose the wrong magnetic order, or give one to a crystal that really has none."], "structure": {"cell": {"a": 12.132, "b": 5.484, "c": 8.393, "beta": 96.06}, "sites": [["Hg", "4i", 0.0953, 0, 0.445], ["Mn", "4i", 0.3581, 0, 0.0645], ["Br", "4i", 0.151, 0, 0.931], ["Br", "4i", 0.2955, 0, 0.3658], ["Br", "4i", 0.4406, 0, 0.7856]], "relaxed_in": "r²SCAN+U+rVV10 (U = 1.7 eV on Mn)", "starting_structure": "a calculated one from the Alexandria database"}, "values": {"band_gap_eV": 3.2, "gap_type": "indirect", "least_direct_gap_eV": 3.24, "band_gap_with_spin_orbit_eV": 3.2, "sizes_of_the_largest_moments_within_atomic_spheres_μB": {"Mn": 4.52}}, "ground_state": {"method": "r²SCAN+U+rVV10", "program": "dft", "energy_above_hull_meV_per_atom": 25, "band_gap_eV": 2.52, "band_gap_with_spin_orbit_eV": 2.51, "magnetic_order": "antiferromagnetic"}, "notes_on_the_results": {"notes": ["Spin–orbit coupling doesn't change the gap in r²SCAN+U+rVV10 on this structure, and so is taken not to change HSE06's."]}, "run_times": {"this_property": ["HSE06 single point with band energies (20 atoms, 12 k-points, bands at 5 k-points, spin-polarised): 81 s on 16 vCPUs (Intel Xeon)."]}}